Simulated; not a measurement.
{"formula": "LaBiV2O8", "space_group": "I-4m2", "property": "infrared spectrum", "method": {"name": "r²SCAN, from the harmonic vibrations at Γ and the Born charges", "program": "dft", "known_error": "In our tests of r²SCAN on 200 measured infrared and Raman lines of 41 crystals, half of the frequencies were within 1.6% and nine in ten within 7%, soft ones worst, but no intensity was compared with a measurement."}, "notes": ["By symmetry, the optical modes are 4A1 + 2B1, seen in Raman spectra alone; 7B2 + 9E, seen in both Raman and infrared spectra; and 2A2, seen in neither.", "Only a few kinds of bond are examined in naming a mode's motion, so it may also stretch others.", "The lines are at their harmonic, transverse frequencies. Stability away from Γ wasn't calculated. Intensities are areas, averaged over directions and for a mole of the formula as it's written. A relative one has the largest as 100, and is null where symmetry forbids the line. Brackets give the direction of the field that is absorbed. Only the main shares of the kinetic energy are given.", "The values leave out spin–orbit coupling.", "The remaining notes are on the crystal's structure and ground state.", "With spin–orbit coupling a gap in r²SCAN is usually too narrow, so it needn't be nearer the real one than the gap without."], "values": {"infrared_active_lines": 16, "strongest_line_cm-1": 751, "its_intensity_km_per_mol": 5761, "total_intensity_km_per_mol": 14465, "highest_polar_longitudinal_frequency_cm-1": 937, "lines": [{"frequency_cm-1": 59, "symmetry": "E (⊥ c)", "relative_intensity": 12, "raman_active": true, "kinetic_energy": "Bi 57%, O 22%", "motion": "stretches Bi–O"}, {"frequency_cm-1": 64, "symmetry": "B2 (∥ c)", "relative_intensity": 9, "raman_active": true, "kinetic_energy": "Bi 62%, La 18%, O 16%"}, {"frequency_cm-1": 76, "symmetry": "A2", "relative_intensity": null, "raman_active": false, "kinetic_energy": "O 100%", "motion": "turns VO₄ groups"}, {"frequency_cm-1": 111, "symmetry": "E (⊥ c)", "relative_intensity": 3, "raman_active": true, "kinetic_energy": "O 44%, V 33%, La 19%", "motion": "shifts VO₄ groups"}, {"frequency_cm-1": 151, "symmetry": "B2 (∥ c)", "relative_intensity": 14, "raman_active": true, "kinetic_energy": "O 47%, La 31%, V 22%", "motion": "shifts VO₄ groups"}, {"frequency_cm-1": 152, "symmetry": "E (⊥ c)", "relative_intensity": 8, "raman_active": true, "kinetic_energy": "O 53%, La 30%, V 16%"}, {"frequency_cm-1": 156, "symmetry": "A2", "relative_intensity": null, "raman_active": false, "kinetic_energy": "O 100%", "motion": "turns VO₄ groups"}, {"frequency_cm-1": 214, "symmetry": "E (⊥ c)", "relative_intensity": 0, "raman_active": true, "kinetic_energy": "O 84%", "motion": "turns VO₄ groups"}, {"frequency_cm-1": 226, "symmetry": "E (⊥ c)", "relative_intensity": 5, "raman_active": true, "kinetic_energy": "O 75%, La 16%", "motion": "stretches Bi–O and La–O"}, {"frequency_cm-1": 240, "symmetry": "B2 (∥ c)", "relative_intensity": 8, "raman_active": true, "kinetic_energy": "O 50%, La 26%, V 24%", "motion": "shifts VO₄ groups"}, {"frequency_cm-1": 260, "symmetry": "B1", "relative_intensity": null, "raman_active": true, "kinetic_energy": "O 100%", "motion": "bends VO₄ groups"}, {"frequency_cm-1": 293, "symmetry": "E (⊥ c)", "relative_intensity": 0, "raman_active": true, "kinetic_energy": "O 82%, V 18%", "motion": "bends VO₄ groups"}, {"frequency_cm-1": 326, "symmetry": "B1", "relative_intensity": null, "raman_active": true, "kinetic_energy": "O 100%", "motion": "bends VO₄ groups"}, {"frequency_cm-1": 362, "symmetry": "E (⊥ c)", "relative_intensity": 0, "raman_active": true, "kinetic_energy": "O 90%", "motion": "bends VO₄ groups"}, {"frequency_cm-1": 363, "symmetry": "A1", "relative_intensity": null, "raman_active": true, "kinetic_energy": "O 100%", "motion": "bends VO₄ groups"}, {"frequency_cm-1": 425, "symmetry": "B2 (∥ c)", "relative_intensity": 0, "raman_active": true, "kinetic_energy": "O 70%, V 28%", "motion": "bends VO₄ groups"}, {"frequency_cm-1": 435, "symmetry": "A1", "relative_intensity": null, "raman_active": true, "kinetic_energy": "O 100%", "motion": "bends VO₄ groups"}, {"frequency_cm-1": 444, "symmetry": "B2 (∥ c)", "relative_intensity": 0, "raman_active": true, "kinetic_energy": "O 72%, V 27%", "motion": "bends VO₄ groups"}, {"frequency_cm-1": 751, "symmetry": "E (⊥ c)", "relative_intensity": 100, "raman_active": true, "kinetic_energy": "O 62%, V 38%", "motion": "stretches V–O antisymmetrically"}, {"frequency_cm-1": 780, "symmetry": "B2 (∥ c)", "relative_intensity": 78, "raman_active": true, "kinetic_energy": "O 58%, V 41%", "motion": "stretches V–O antisymmetrically"}, {"frequency_cm-1": 789, "symmetry": "E (⊥ c)", "relative_intensity": 13, "raman_active": true, "kinetic_energy": "O 67%, V 33%", "motion": "stretches V–O antisymmetrically"}, {"frequency_cm-1": 792, "symmetry": "B2 (∥ c)", "relative_intensity": 0, "raman_active": true, "kinetic_energy": "O 65%, V 35%", "motion": "stretches V–O antisymmetrically"}, {"frequency_cm-1": 860, "symmetry": "A1", "relative_intensity": null, "raman_active": true, "kinetic_energy": "O 100%", "motion": "stretches V–O symmetrically"}, {"frequency_cm-1": 889, "symmetry": "A1", "relative_intensity": null, "raman_active": true, "kinetic_energy": "O 100%", "motion": "stretches V–O symmetrically"}]}, "structure": {"cell": {"a": 7.389, "c": 6.494}, "sites": [["La", "2a", 0, 0, 0], ["Bi", "2c", 0, 0.5, 0.25], ["V", "2b", 0, 0, 0.5], ["V", "2d", 0, 0.5, 0.75], ["O", "8i", 0.1804, 0, 0.6656], ["O", "8i", 0.323, 0, 0.0799]], "relaxed_in": "r²SCAN", "starting_structure": "a calculated one from the Materials Project"}, "ground_state": {"method": "r²SCAN", "program": "dft", "energy_above_hull_meV_per_atom": 7, "magnetic_order": "none"}, "notes_on_the_results": {"notes": ["The Born charges, as means over directions and each element's atoms, are 4.66 for La, 5.72 for Bi, 4.00 for V and −2.30 for O. A line's dipole needn't follow from the mean Born charges, since their principal values run from 3.06 to 5.43 for V and from −4.74 to −0.65 for O.", "The remaining notes are on the crystal's structure and ground state.", "Without spin–orbit coupling, a wide gap in r²SCAN of an oxide of Bi is typically within about 10% of the measured edge of absorption."]}, "run_times": {"this_property": ["r²SCAN DFPT Γ-point phonons, permittivity and Born charges with their ground state (12 atoms, 45 k-points, further k-points of its own for the field's response): 19 s on 16 vCPUs (AMD EPYC).", "r²SCAN DFPT Γ-point phonons with their ground state (12 atoms, 192 k-points): 55 s on 16 vCPUs (AMD EPYC).", "Together these used 20 vCPU-minutes."]}}